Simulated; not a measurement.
{"formula": "La2AgGaS5", "space_group": "Cmc2_1", "property": "Seebeck coefficient against doping and temperature", "of": {"carriers": "holes"}, "method": {"name": "Boltzmann equation at a constant relaxation time, on HSE06's bands with spin–orbit coupling, as our own script fitted them to its levels and r²SCAN's", "program": "The DFT code and BoltzTraP2 26.3.1", "known_error": "In our only tests with gaps over 1 eV in r²SCAN, on three oxides and TiCoSb, whose gaps reach 2.2 eV, it fell short of all 14 measured coefficients, typically by a third. Our checks add no k-points between the lines that a note describes, so a value can occasionally be off by several times what they show, above all where many bands cross near an edge, as in a supercell."}, "notes": ["Each mass is that of one parabolic band with as many holes and the same conductivity or Seebeck coefficient.", "The values without an axis are for grains of all orientations side by side.", "While one sign of carrier conducts, the coefficient depends on how the relaxation time changes with energy, and not on its length. The second set of values has scattering in proportion to the density of states, which in doped crystals missed measurements by more, nearly always falling short, and sometimes had the wrong sign.", "Doping only moves the Fermi level in the static crystal's bands, which is crude at 10²¹ per cm³. Phonon drag and polarons are left out, and whether the crystal can be so doped or so heated isn't calculated.", "The remaining notes are on the crystal's structure and ground state.", "r²SCAN puts Cu's and Ag's filled d levels too high, so such a compound's gap is typically 0.6 to 1.1 eV too narrow, and can close."], "caution": "Some of these results are doubtful; see the notes after them.", "values": {"net_doping_per_cm3": [1e+18, 1e+19, 1e+20, 1e+21], "seebeck_coefficient_microvolt_per_K": {"300 K": [677, 479, 285, 115], "600 K": [768, 570, 372, 183], "900 K": [812, 613, 415, 220]}, "seebeck_coefficient_with_scattering_by_density_of_states_microvolt_per_K": {"300 K": [601, 403, 210, 50], "600 K": [708, 509, 313, 132], "900 K": [774, 576, 379, 193]}, "seebeck_coefficient_by_axis_microvolt_per_K": {"a": {"300 K": [655, 457, 263, 103], "600 K": [761, 562, 366, 181], "900 K": [810, 612, 414, 221]}, "b": {"300 K": [737, 538, 338, 137], "600 K": [793, 594, 396, 199], "900 K": [834, 635, 437, 241]}, "c": {"300 K": [670, 472, 278, 109], "600 K": [760, 561, 364, 173], "900 K": [798, 599, 401, 205]}}, "conductivity_over_relaxation_time_1e18_per_ohm_m_s": {"300 K": [0.014, 0.14, 1.3, 10], "600 K": [0.0086, 0.086, 0.84, 7.3], "900 K": [0.0064, 0.064, 0.63, 5.8]}, "conductivity_over_relaxation_time_by_axis_1e18_per_ohm_m_s": {"a": {"300 K": [0.015, 0.15, 1.4, 9.1], "600 K": [0.008, 0.08, 0.78, 6.6], "900 K": [0.0058, 0.058, 0.57, 5.2]}, "b": {"300 K": [0.0077, 0.077, 0.79, 8.2], "600 K": [0.0065, 0.065, 0.64, 6.0], "900 K": [0.0053, 0.053, 0.53, 5.0]}, "c": {"300 K": [0.019, 0.19, 1.9, 14], "600 K": [0.011, 0.11, 1.1, 9.4], "900 K": [0.0079, 0.079, 0.78, 7.0]}}, "fermi_level_below_the_valence_band_top_eV": {"300 K": [-0.14, -0.08, -0.02, 0.06], "600 K": [-0.35, -0.23, -0.11, 0.02], "900 K": [-0.58, -0.4, -0.22, -0.04]}, "conductivity_mass_in_electron_masses": {"300 K": [2.0, 2.0, 2.1, 2.7], "600 K": [3.3, 3.3, 3.3, 3.8], "900 K": [4.4, 4.4, 4.5, 4.9]}, "seebeck_mass_in_electron_masses": {"300 K": [4.1, 4.1, 4.2, 4.3], "600 K": [4.2, 4.2, 4.2, 4.1], "900 K": [3.9, 3.9, 3.9, 3.8]}, "highest_power_factor_over_relaxation_time_1e10_W_per_m_K2_s": {"300 K": 15, "600 K": 24, "900 K": 28}, "doping_at_that_power_factor_per_cm3": {"300 K": 5e+20, "600 K": 1e+21, "900 K": 1e+21}, "seebeck_coefficient_at_that_power_factor_microvolt_per_K": {"300 K": 166, "600 K": 183, "900 K": 220}, "gap_of_these_bands_eV": 2.11}, "structure": {"cell": {"a": 3.954, "b": 17.635, "c": 11.471}, "sites": [["Ag", "4a", 0, 0.2261, 0], ["La", "4a", 0, 0.1215, 0.34], ["La", "4a", 0, 0.128, 0.7231], ["Ga", "4a", 0, 0.4341, 0.5735], ["S", "4a", 0, 0.0409, 0.9701], ["S", "4a", 0, 0.2916, 0.3473], ["S", "4a", 0, 0.3194, 0.6642], ["S", "4a", 0, 0.3674, 0.0266], ["S", "4a", 0, 0.4982, 0.7475]], "relaxed_in": "r²SCAN", "starting_structure": "a calculated one from the Alexandria database"}, "ground_state": {"method": "r²SCAN", "program": "dft", "energy_above_hull_meV_per_atom": 42, "magnetic_order": "none"}, "notes_on_the_results": {"notes": ["The bands are r²SCAN's, corrected by a fit to HSE06's own levels at 36 k-points. Near the edges the fit misses a point that is left out of it by about 6 meV, on average.", "The bands have a gap of 2.11 eV, against a gap of 1.49 eV in r²SCAN with spin–orbit coupling. HSE06 places f bands only roughly, so these results would be unreliable if the narrow f bands of La lay near a band edge, which this calculation doesn't tell.", "Within 0.3 eV of their top, the valence bands have maxima at a point near k = (0.2, 0.99, 0) (2 valleys, in one spin–orbit branch), at the zone-boundary point k = (0, 1, 0.5) (one valley, shared by 2 bands, 0.02 eV lower), at a point near k = (0.22, 0.41, 0) (2 valleys, in one spin–orbit branch, 0.03 eV lower), at a point near k = (0, 1, 0.36) (2 valleys, 0.12 eV lower) and further off at other points. Here k is in the reciprocal axes of the conventional cell. Valleys with a barrier of under 15 meV between them count as one. Where the coupling parts the spins, a valley that is named for a point may lie beside it. Where two bands cross, the interpolation can make the crossing look like a valley.", "The sums count the calculated bands' states within 1.2 eV of the band edges, with BoltzTraP2's limit on the Fermi function's argument (fd._FD_XMAX) set to 60. For the second set, our script finds the mean squared velocity at each energy in bins of 0.005 meV, on up to eight randomly shifted k-meshes.", "BoltzTraP2 interpolated the bands from 356 k-points that symmetry leaves distinct, and misses further points near the edges by about 1 meV. The crystal's lattice planes lie up to 11.5 Å apart, so each k-point near a band edge was put on a line of 12 across the zone, at right angles to those planes. As a check, the sums were repeated with lines of half as many, and with a Fourier series that is smoother from one line to the next, each time with other random shifts. That changes the given tables of Seebeck coefficients and conductivities by 4% or less, with a coefficient's size taken as at least 86 μV/K and at most 500.", "The highest power factor is sought among the dopings of 10¹⁷ to 10²¹ per cm³ that give the coefficient the carriers' own sign, and leave the Fermi level within 0.5 eV of the gap. At 600 and 900 K it is still rising at one of those limits."]}, "run_times": {"this_property": ["r²SCAN+SOC single point with band energies, 8 runs (18 atoms, 24 k-points): from 28 s (bands at 2 k-points) to 1.9 min (bands at 49 k-points) on 16 vCPUs (Intel Xeon), summing to 9.6 min.", "Gaussian-process model of a hybrid's correction to the bands, 3 runs: 2 to 3 s each on 4 vCPUs (AMD EPYC), summing to 7 s.", "HSE06+SOC single point with band energies, 3 runs (18 atoms, 10 k-points, light settings): from 4.8 min to 5.3 min (both of those: bands at 9 k-points) on 32 vCPUs (Intel Xeon), summing to 15 min.", "r²SCAN+SOC single point with band energies, 2 runs (18 atoms, 24 k-points): 4.7 min (bands at 81 k-points) and 11 min (bands at 82 k-points) on 16 vCPUs (Intel Xeon).", "BoltzTraP2, band interpolation and Boltzmann transport, 3 runs (18 atoms, 26 bands): from 19 s to 31 s (both of those: 356 irreducible k-points) on 4 vCPUs (AMD EPYC), summing to 75 s.", "BoltzTraP2, band interpolation and search for valleys (18 atoms, 26 bands, 199 irreducible k-points): 5 s on 4 vCPUs (AMD EPYC).", "Together these used 15 vCPU-hours."]}}